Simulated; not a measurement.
{"formula": "Fe2RhPt", "space_group": "P4/mmm", "property": "altermagnetism and spin splitting", "method": {"name": "r²SCAN", "program": "dft", "known_error": "Its classing of a given order agreed with a second analysis for all 137 antiferromagnets in our tests, so it is as sure as the calculated order and structure."}, "notes": ["The values leave out spin–orbit coupling.", "The remaining notes are on the crystal's structure and ground state.", "r²SCAN puts the magnetic metals Cr, Fe and Co too low in energy beside many of their compounds, so one that has been made can seem unstable, most of all where that element is among its competing phases.", "r²SCAN can give a metal moments that are too large, or that the real one lacks, and can choose the wrong order."], "structure": {"cell": {"a": 3.95, "c": 3.47}, "sites": [["Fe", "2e", 0, 0.5, 0.5], ["Rh", "1a", 0, 0, 0], ["Pt", "1c", 0.5, 0.5, 0]], "relaxed_in": "r²SCAN", "starting_structure": "a calculated one from the Alexandria database"}, "values": {"is_altermagnet": false, "largest_spin_moment_within_a_sphere_μB": 3.35, "best_other_order_less_best_altermagnet_meV_per_magnetic_atom": -211}, "ground_state": {"method": "r²SCAN", "program": "dft", "energy_above_hull_meV_per_atom": 13, "magnetic_order": "antiferromagnetic"}, "notes_on_the_results": {"notes": ["In the calculated order, spins are opposed in all of the Fe–Fe pairs at 2.79 Å and in all at 3.47 Å. The real crystal's pattern can be another.", "It isn't an altermagnet, since a translation takes one spin's atoms to the other's, which makes the two spins' bands the same at every k-point. Of the orders that were searched, the best altermagnet lies 211 meV per Fe higher. That compares the best order of each sort on the structure and k-points of the search's rougher runs, and so leaves out what each gains by relaxing."]}}